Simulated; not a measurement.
{"formula": "AmTe2O5Br", "space_group": "I4/mmm", "property": "Bader charges", "method": {"name": "r²SCAN+rVV10, with Bader's analysis of the density", "program": "our DFT code", "known_error": "In our tests on over 100 crystals, our DFT code's and VASP's mean charges of an element differed by 0.01 e in the median, and by about 0.3 e at most, in perchlorates, where our DFT code's match a calculation with all the electrons."}, "notes": ["Sites are numbered by element in the order of the structure's list, and are given only where an element's atoms differ by 0.05 e or more.", "A Bader charge is not an oxidation state: in a salt it's usually smaller, and in an alloy it also counts how the atoms share the space.", "Our own script averages the atoms' charges, and gives any maximum of the density on a bond between two like atoms of a non-metal or metalloid to those atoms.", "The values leave out spin–orbit coupling.", "The remaining notes are on the crystal's structure and ground state.", "Nearly all the compounds of Am from which the hull is built are copies of like elements' compounds, so a missing competing phase is likelier than usual.", "A partly filled 5f shell has several states in r²SCAN, and a calculation can end in one that is up to 0.1 eV per atom above the lowest, with another gap and another ranking of the magnetic orders. In our tests against measurement, r²SCAN bound trivalent americium too weakly, by about 0.8 eV for each Am atom, and tetravalent by 0.4. So it can make americium divalent where it really isn't.", "The ground state's moments on americium are the spins alone, without the orbital moments that spin–orbit coupling brings. In trivalent americium, the usual kind, the orbital moment cancels the spin, so americium may really have no moment.", "r²SCAN puts the filled 5f levels of americium too high and the empty ones too low, so the real gap may be much wider than r²SCAN's, as it was by 1.5 to 2 eV in our tests of three dioxides.", "The ground state's two gaps alone don't show whether spin–orbit coupling has inverted the bands.", "With spin–orbit coupling a gap in r²SCAN+rVV10 is usually too narrow, unless the bands are inverted, so it needn't be nearer the real one than the gap without.", "r²SCAN+rVV10 can choose the wrong magnetic order, or give one to a crystal that really has none."], "structure": {"cell": {"a": 5.397, "c": 18.525}, "sites": [["Am", "4d", 0, 0.5, 0.25], ["Te", "4e", 0, 0, 0.1055], ["Te", "4e", 0, 0, 0.3727], ["Br", "4c", 0, 0.5, 0], ["O", "4e", 0, 0, 0.2695], ["O", "16m", 0.2329, 0.2329, 0.1574]], "relaxed_in": "r²SCAN+rVV10", "starting_structure": "a guess, made by putting other elements into another crystal's structure, with its cell estimated from like compounds, by learned potentials and a fit to DFT's volumes"}, "values": {"mean_charges_e": {"Am": 2.18, "Te": 2.36, "Br": -0.66, "O": -1.25}, "charges_of_unlike_sites_e": {"Te1": 2.32, "Te2": 2.4}, "mean_basin_volumes_Å3": {"Am": 16.2, "Te": 16.0, "Br": 30.7, "O": 11.2}}, "ground_state": {"method": "r²SCAN+rVV10", "program": "our DFT code", "energy_above_hull_meV_per_atom": 0, "magnetic_order": "antiferromagnetic"}, "run_times": {"this_property": ["Our DFT code, r²SCAN+rVV10 single point with Bader charges (18 atoms, 147 k-points, spin-polarised): 28 s on 16 vCPUs (AMD EPYC)."]}}